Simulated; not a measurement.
{"formula": "Rb2NpPuS4", "space_group": "P2/m", "property": "a calculation that gave no result", "of": {"calculation": "an absorption spectrum", "settings": {"gap": "HSE06", "wavelength": 589, "thickness": 500}}, "method": {"name": "an absorption spectrum, for the crystal as relaxed in r²SCAN+rVV10", "program": "dft"}, "notes": ["The remaining notes are on the crystal's structure and ground state.", "A partly filled 5f shell has several states in r²SCAN, and a calculation can end in one that is up to 0.1 eV per atom above the lowest, with another gap and another ranking of the magnetic orders.", "The ground state's moments on neptunium and plutonium are the spins alone, without the orbital moments that spin–orbit coupling brings. The real moments on neptunium and plutonium, and their order, may be quite different, or they may vanish.", "The ground state's two gaps alone don't show whether spin–orbit coupling has inverted the bands.", "With spin–orbit coupling a gap in r²SCAN+rVV10 is usually too narrow, unless the bands are inverted, so it needn't be nearer the real one than the gap without.", "r²SCAN+rVV10 can choose the wrong magnetic order, or give one to a crystal that really has none."], "caution": "The crystal's structure or ground state is in some doubt; see the notes after the results.", "structure": {"cell": {"a": 7.187, "b": 4.18, "c": 7.959, "beta": 107.64}, "sites": [["Rb", "1a", 0, 0, 0], ["Rb", "1e", 0.5, 0.5, 0], ["Np", "1f", 0, 0.5, 0.5], ["Pu", "1g", 0.5, 0, 0.5], ["S", "2m", 0.2326, 0, 0.6965], ["S", "2n", 0.2683, 0.5, 0.3042]], "relaxed_in": "r²SCAN+rVV10", "starting_structure": "a calculated one from the Alexandria database"}, "ground_state": {"method": "r²SCAN+rVV10", "program": "dft", "energy_above_hull_meV_per_atom": 0, "magnetic_order": "ferromagnetic", "kind_of_order_is_decided_in_this_method": false}, "notes_on_the_results": {"notes": ["The electrons settled in another state when the spectrum was calculated.", "The remaining notes are on the crystal's structure and ground state.", "The magnetic order is undecided, since the lowest states are too close to rank with confidence.", "In r²SCAN+rVV10, a gap as narrow as this crystal's is often half the real one, or less."]}, "run_times": {"this_calculation": ["r²SCAN+rVV10 single point with independent-particle optics, 2 runs (8 atoms, 200 k-points, spin-polarised): 5.5 min (65 empty bands, k·p interpolation between the k-points) and 6.4 min (1 k-point for the optics, 35 empty bands) on 16 vCPUs."]}}